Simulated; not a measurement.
{"formula": "Cu3Sn", "space_group": "R-3m", "property": "relaxed structure and formation energy", "method": {"name": "r²SCAN", "program": "dft", "known_error": "On alloys and other crystals with few anions or none in our tests, it missed measured formation enthalpies by 0.05 eV per atom and volumes by 1.5% on average. Its competing phases and elements may have used any of our builds. Put on one zero, their energies agreed within 0.13 meV per atom in nine of ten, but about one magnetic run in fifty ended in another state."}, "notes": ["A learned potential took the relaxation's first steps, and DFT finished it. No distortion of lower symmetry was looked for, except any that an order of spins or orbitals brings, so the crystal may be unstable against one.", "The values with spin–orbit coupling rest on a further run, with no atom moved. All the others leave it out.", "The hull is built from a list of measured and predicted phases of these elements, in the same method. Most of those were relaxed by a learned potential and then loosely by DFT, which in a few left the potential's cell as it was.", "In our tests the cohesive energies of 22 transition metals missed by 0.4 eV per atom on average, and a compound carries its elements' errors in proportion.", "The states at the Fermi level are averaged over about 0.1 eV.", "A label such as Cu1 counts that element's sites, in the structure's order.", "The formation energy is relative to fcc Cu and grey Sn.", "r²SCAN puts grey tin, the reference for Sn, about 0.1 eV per atom too far below white tin, the metal (against the real difference in Mehl et al., arXiv:2010.07168). So a metal's formation energy can be about 0.1 eV too high for each Sn atom, as our fit to measured intermetallics also finds, with a wide scatter. That changes its energy above the hull only where elemental Sn is a competing phase."], "structure": {"cell": {"a": 4.949, "c": 24.594}, "sites": [["Cu", "3a", 0, 0, 0], ["Cu", "6c", 0, 0, 0.1669], ["Cu", "18h", 0.1656, 0.8344, 0.7489], ["Sn", "3b", 0, 0, 0.5], ["Sn", "6c", 0, 0, 0.3612]], "relaxed_in": "r²SCAN", "before_relaxation": {"source": "a calculated one from the Alexandria database", "space_group": "R-3m", "cell": {"a": 5.008, "c": 25.027}, "sites": [["Cu", "3a", 0, 0, 0], ["Cu", "6c", 0, 0, 0.1672], ["Cu", "18h", 0.1658, 0.8342, 0.7493], ["Sn", "3b", 0, 0, 0.5], ["Sn", "6c", 0, 0, 0.3621]]}}, "values": {"formation_energy_eV_per_atom": 0.089, "energy_above_hull_meV_per_atom": 89, "cohesive_energy_eV_per_atom": 3.65, "band_gap_eV": 0.0, "states_at_fermi_level_per_eV_per_atom": 0.26, "unenhanced_sommerfeld_coefficient_mJ_per_K2_per_mol_of_atoms": 0.61, "density_g_per_cm3": 8.86, "volume_Å3_per_atom": 14.49, "magnetic_order": "none", "formation_energy_with_spin_orbit_eV_per_atom": 0.092, "band_gap_with_spin_orbit_eV": 0.0, "states_at_fermi_level_with_spin_orbit_per_eV_per_atom": 0.26, "dimensions_of_bonding": 3, "is_polar": false, "nearest_neighbours_Å": {"Cu–Cu": 2.46, "Cu–Sn": 2.81}, "neighbours": {"Cu1": "6 Cu at 2.48 Å and 6 Sn at 2.94 Å [icosahedron]", "Cu2": "9 Cu (3 at 2.51, 3 at 2.53 and 3 at 2.86 Å) and 3 Sn at 2.86 Å", "Cu3": "7 Cu at 2.46 to 2.53 Å and 5 Sn (2 at 2.81, 1 at 3.06 and 2 at 3.23 Å) [distorted icosahedron]", "Sn1": "18 Cu (6 at 2.86 and 12 at 3.23 Å) and 2 Sn at 3.41 Å", "Sn2": "12 Cu (6 at 2.81, 3 at 2.94 and 3 at 3.06 Å) and 4 Sn (3 at 3.17 and 1 at 3.41 Å)"}, "lowest_mixture_of_other_formulas": [{"formula": "Cu", "share_of_atoms": 0.75}, {"formula": "Sn", "share_of_atoms": 0.25}], "energy_above_that_mixture_meV_per_atom": 89}, "measured": ["Measured on Cu3Sn (phase not stated): band gap 0 eV (a metal, no gap).", "Measured on Cu3Sn (Cmcm): band gap 0 eV (metallic, no gap).", "Measured on Cu3Sn (orthorhombic Cu3Ti type, Pmmn): density 8.9 g/cm³.", "Measured on Cu3Sn (phase not stated): density 8.9 g/cm³ (298 K).", "Measured on Cu3Sn (ε): formation enthalpy -31 kJ/mol (298 K).", "Measured on Cu3Sn (phase not stated): formation enthalpy -30.1 kJ/mol.", "Measured on Cu3Sn (Cmcm): volume 14.29 Å³/atom (293 K, diffraction).", "Measured on Cu3Sn (Cmcm): volume 14.27 Å³/atom (293 K, diffraction).", "Measured on Cu3Sn (Cmcm): volume 14.28 Å³/atom (293 K, diffraction)."], "notes_on_the_results": {"notes": ["Another structure of this formula, one from the Materials Project in space group P6_3/mmc, lies 63 meV per atom below the crystal. That structure has a formation energy of 0.026 eV per atom and 14.0 Å³ per atom, and is listed with 8 atoms in its primitive cell. On its own mesh of k-points, that structure's gap is zero in r²SCAN. The Materials Project or the COD lists a sample in that space group.", "No lower state came from starting with parallel spins."]}, "run_times": {"relaxation_and_ground_state": ["The learned potential PET-MAD, first guess at the structure, which DFT may not use (12 atoms): 14 s on 4 vCPUs (AMD EPYC).", "r²SCAN single point, 5 runs (12 atoms): from 10 s (196 k-points, light settings) to 21 s (500 k-points) on 4 vCPUs (AMD EPYC), summing to 76 s.", "r²SCAN relaxation, 2 runs (12 atoms): 8 s (256 k-points, 4 steps) and 13 s (500 k-points, 5 steps) on 16 vCPUs (AMD EPYC).", "r²SCAN single point with band energies (12 atoms, 256 k-points, bands at 150 k-points): 15 s on 16 vCPUs (AMD EPYC).", "r²SCAN single point with density of states (12 atoms, 108 k-points, 864-point k-mesh for the density of states): 10 s on 16 vCPUs (AMD EPYC).", "r²SCAN+SOC single point with density of states (12 atoms, 108 k-points, 864-point k-mesh for the density of states): 27 s on 16 vCPUs (AMD EPYC).", "Together these used 25 vCPU-minutes."]}}